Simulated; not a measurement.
{"formula": "URuSb", "space_group": "P-62m", "property": "plasma frequency and Fermi velocity", "method": {"name": "r²SCAN", "program": "The DFT code and BoltzTraP2 26.3.1", "known_error": "In our tests on 28 metals, its plasma frequencies missed the measured ones by 13% in the median and were mostly too high, most of all in the magnets Fe and FeSn, at 1.7 and 2.6 times the measured."}, "notes": ["BoltzTraP2 interpolated the bands from 108 irreducible k-points. The sums over the Fermi surface are at 300 K, without spin–orbit coupling. The plasma frequency is Drude's, unscreened. All electrons are taken to have one mean free path λ, which isn't calculated. Correlations that make electrons heavier are left out.", "In reality an actinide's 5f bands are much changed by spin–orbit coupling and by correlation, which are left out, so these figures are only a rough guide wherever those bands reach the Fermi level.", "These are the figures of the magnetic order that is given, and can change much with that order.", "The remaining notes are on the crystal's structure and ground state.", "A partly filled 5f shell has several states in r²SCAN, and a calculation can end in one that is up to 0.1 eV per atom above the lowest, with another gap and another ranking of the magnetic orders. In our tests, r²SCAN's volumes for metals with moments on uranium ran from 4% too small to 7% too large.", "DFT can miss strong correlation in the 5f bands of uranium, so the real states at the Fermi level may be quite different.", "r²SCAN can give a metal moments that are too large, or that the real one lacks, and can choose the wrong order."], "caution": "The crystal's structure or ground state is in some doubt; see the notes after the results.", "structure": {"cell": {"a": 7.413, "c": 3.994}, "sites": [["U", "3f", 0.409, 0, 0], ["Ru", "1a", 0, 0, 0], ["Ru", "2d", "1/3", "2/3", 0.5], ["Sb", "3g", 0.7419, 0, 0.5]], "relaxed_in": "r²SCAN", "starting_structure": "a calculated one from the Materials Project"}, "values": {"plasma_frequency_eV": 1.89, "rms_fermi_velocity_1e5_m_per_s": 2.13, "resistivity_times_mean_free_path_1e-16_ohm_m2": 38.4, "lowest_plasma_frequency_eV": 1.76, "highest_plasma_frequency_eV": 2.14, "resistivity_times_mean_free_path_along_best_axis_1e-16_ohm_m2": 36.3, "resistivity_times_mean_free_path_along_worst_axis_1e-16_ohm_m2": 43.5, "spin_polarisation_of_current_percent": -41}, "ground_state": {"method": "r²SCAN", "program": "dft", "energy_above_hull_meV_per_atom": 30, "magnetic_order": "ferromagnetic", "kind_of_order_is_decided_in_this_method": false}, "notes_on_the_results": {"notes": ["The plasma frequency is 1.76 eV in the ab plane and 2.14 along c, with a root mean square of 1.89.", "The resistivity times λ is 36.3 × 10⁻¹⁶ Ω m² in the ab plane and 43.5 along c, with a harmonic mean of 38.4.", "The mean plasma frequency is 1.03 eV for the majority spin and 1.59 eV for the minority spin, which add in squares. In these sums the two spins have 0.54 and 0.10 states per eV and atom, with root-mean-square velocities of 1.26 and 4.54 × 10⁵ m/s. With one relaxation time, the current's spin polarisation is 41%, in favour of the minority spin.", "The remaining notes are on the crystal's structure and ground state.", "The ground state's moments on uranium are the spins alone, without the orbital moments that spin–orbit coupling brings. The real moments on uranium, and their order, may be quite different, and in many such metals they vanish.", "The magnetic order is undecided, since the lowest states are too close to rank with confidence."]}, "run_times": {"this_property": ["r²SCAN single point with band energies, 3 runs (9 atoms, 624 k-points, spin-polarised): from 71 s (bands at 56 k-points) to 2.4 min (bands at 320 k-points) on 16 vCPUs (AMD EPYC), summing to 5.1 min.", "BoltzTraP2, band interpolation and Boltzmann transport, 2 runs (9 atoms, 13 bands): 5 s (56 irreducible k-points) and 5 s (108 irreducible k-points) on 4 vCPUs (Intel Xeon).", "Together these used 82 vCPU-minutes."]}}